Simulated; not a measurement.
{"formula": "Bi2MnRuO8", "space_group": "Cmmm", "property": "lattice thermal conductivity", "of": {"temperature_K": 300}, "method": {"name": "the phonons' Boltzmann equation with three-phonon, four-phonon and isotope scattering but none by electrons or spins, and wave-like tunnelling between branches, on forces from r²SCAN+U", "program": "The DFT code, phono3py 4.13 and FourPhonon 1.3, with our own scripts for the force constants", "known_error": "In our test on six metals, against the lattice's part in published calculations that have the electrons' scattering, three came within 15% and three were about 2 to 4 times too high, and four carbides and nitrides that we checked for their high values were 4 to 9 times too high."}, "notes": ["The crystal is taken as perfectly ordered, and any mixing of its elements on one kind of site, as in a solid solution, would usually lower the conductivity, and greatly if their masses differ widely.", "The conductivity is a mean over directions, for the perfect lattice as it is at 0 K, whether or not that survives to this temperature.", "The force constants were fitted to the forces in 58 randomly displaced supercells, without the long-range forces of Born charges, which need a gap.", "The forces are those of the antiferromagnetic state that was calculated, at 0 K. Heat that the spins carry is left out, and so is their scattering of phonons. That scattering would lower the lattice's part, above all where the spins are disordered.", "The strongest bonds set the cubic forces' share, which says little of a loosely held atom.", "The carriers' medians are weighted by the heat that each mode carries, and that of the free path needn't be the product of the other two. These medians follow whichever modes still carry the heat, so more scattering can raise them.", "Branches are counted from the lowest at each wavevector.", "The phonons' mesh has 686 wavevectors, and a listed mode's share of the heat is that of all its equivalent wavevectors together. The modes nearest Γ also stand for the longer waves that the mesh misses, so their shares, and those of the lowest frequencies, depend on the mesh.", "Tunnelling between branches is in the conductivity, and is left out of the shares of the heat and of the medians.", "The heat capacity and the diffusivity too are the vibrations' alone.", "The supercells' electrons are smeared by 0.2 eV, which weakens any anomaly that comes from the Fermi surface.", "Wavevectors q are in the reciprocal axes of the conventional cell.", "The vibrations are calculated without spin–orbit coupling, which can shift them with such heavy atoms.", "The remaining notes are on the crystal's structure and ground state.", "The magnetic orders were compared without spin–orbit coupling, which is strong on Ru, and can change which is lowest.", "r²SCAN+U can choose the wrong magnetic order, or give one to a crystal that really has none."], "caution": "Some of these results are doubtful; see the notes after them.", "structure": {"cell": {"a": 6.654, "b": 6.71, "c": 6.709}, "sites": [["Bi", "4k", 0, 0, 0.2491], ["Mn", "2b", 0.5, 0, 0], ["Ru", "2c", 0.5, 0, 0.5], ["O", "4g", 0.2081, 0, 0], ["O", "4h", 0.2103, 0, 0.5], ["O", "8n", 0, 0.3193, 0.2618]], "relaxed_in": "r²SCAN+U (U = 1.7 eV on Mn)", "starting_structure": "a calculated one from the Alexandria database"}, "values": {"conductivity_W_per_m_K": 8.1, "conductivity_by_axis_W_per_m_K": {"a": 9.3, "b": 6.4, "c": 8.8}, "isotopically_pure_conductivity_W_per_m_K": 8.2, "conductivity_in_100_nm_grains_W_per_m_K": 5.6, "conductivity_by_axis_within_one_100_nm_grain_W_per_m_K": {"a": 5.7, "b": 4.8, "c": 6.2}, "frequency_below_which_heat_is_carried_in_100_nm_grains_cm-1": {"50%": 84, "90%": 226}, "percent_of_heat_by_the_lowest_three_branches_in_100_nm_grains": 53, "lattice_thermal_diffusivity_mm2_per_s": 3.0, "isochoric_heat_capacity_MJ_per_m3_K": 2.7, "heat_carriers": {"median_free_path_nm": 28, "median_speed_km_per_s": 3.0, "median_lifetime_ps": 9.4, "percent_of_heat_capacity_that_carries_half_the_heat": 1.2}, "frequency_below_which_heat_is_carried_cm-1": {"50%": 66, "90%": 183}, "percent_of_heat_by_frequency_cm-1": {"0 to 50": 37, "50 to 100": 35, "100 to 150": 13, "150 to 200": 7, "200 to 250": 2, "250 to 300": 2, "over 300": 4}, "percent_of_heat_by_branch": {"1": 25, "2": 22, "3": 19, "4": 7, "5": 8, "6": 2, "7 to 36": 17}, "modes_that_carry_the_most_heat": [{"branch": 2, "at": "q = (1/7, 0, 0)", "equivalent_wavevectors": 2, "frequency_cm-1": 26, "speed_km_per_s": 3.5, "lifetime_ps": 130, "percent_of_heat": 3.0}, {"branch": 2, "at": "q = (0, 0, 1/7)", "equivalent_wavevectors": 2, "frequency_cm-1": 25, "speed_km_per_s": 3.4, "lifetime_ps": 140, "percent_of_heat": 3.0}, {"branch": 1, "at": "q = (1/7, 0, 0)", "equivalent_wavevectors": 2, "frequency_cm-1": 14, "speed_km_per_s": 2.0, "lifetime_ps": 340, "percent_of_heat": 2.7}, {"branch": 1, "at": "q = (0, 1/7, 1/7)", "equivalent_wavevectors": 4, "frequency_cm-1": 28, "speed_km_per_s": 3.1, "lifetime_ps": 79, "percent_of_heat": 2.4}, {"branch": 3, "at": "q = (1/7, 1/7, 0)", "equivalent_wavevectors": 4, "frequency_cm-1": 49, "speed_km_per_s": 5.3, "lifetime_ps": 26, "percent_of_heat": 2.3}, {"branch": 1, "at": "q = (1/7, 1/7, 1/7)", "equivalent_wavevectors": 8, "frequency_cm-1": 34, "speed_km_per_s": 2.8, "lifetime_ps": 50, "percent_of_heat": 2.2}, {"branch": 3, "at": "q = (1/7, 0, 0)", "equivalent_wavevectors": 2, "frequency_cm-1": 46, "speed_km_per_s": 6.2, "lifetime_ps": 26, "percent_of_heat": 1.9}, {"branch": 3, "at": "q = (0, 0, 1/7)", "equivalent_wavevectors": 2, "frequency_cm-1": 45, "speed_km_per_s": 6.2, "lifetime_ps": 24, "percent_of_heat": 1.8}], "heat_capacity_weighted_anharmonic_linewidth_percent_of_frequency": 2.5, "cubic_forces_at_classical_thermal_displacements_percent_of_harmonic": 16, "four_phonon_percent_of_heat_carrying_phonons_scattering": 5, "tunnelling_percent_of_conductivity": 5}, "ground_state": {"method": "r²SCAN+U", "program": "dft", "energy_above_hull_meV_per_atom": 141, "magnetic_order": "antiferromagnetic", "kind_of_order_is_decided_in_this_method": false}, "notes_on_the_results": {"notes": ["In r²SCAN+U the crystal has no gap, or one of under 0.1 eV. Heat that electrons carry, which is most of a good metal's, is left out, and so is their scattering of phonons. In our test, InAs, InSb and black phosphorus, whose calculated gaps are under 0.1 eV, came within 13% of their measured conductivities. Cu, TiC and θ-TaN came within 15% of the lattice's part in published calculations that have that scattering, but W was 4 times as high. Al was about 2 to 3.5 times as high as published even without it. TiN, HfN, TaC and NbC, which were checked for their high values, were 4 to 9 times as high as published lattice parts.", "The conductivity would be 6% higher without four-phonon scattering, and unchanged in the relaxation-time approximation.", "Our own correction for the longest sound waves, which phono3py's mesh samples poorly, gives 12% of the conductivity.", "The grains' walls are taken to scatter every phonon. The conductivity in grains includes 0.38 W/(m K) of tunnelling, which was calculated again with the walls' scattering added to the modes' widths. The values by axis within one grain include tunnelling.", "Tunnelling isn't calculated again for the mean values without four-phonon scattering and with one isotope of each element, but is held at 0.38 W/(m K).", "By the fitted force constants, the lowest optical mode at Γ is 65 cm⁻¹, moving the atoms mostly along a, with 94% of its kinetic energy on Bi; and the lowest mode of the waves that double the cell, at q = (0, 0, 1/2), is 27 cm⁻¹, moving the atoms mostly along b, with 61% of its kinetic energy on Bi, 27% on Ru and 12% on O. Under 40 cm⁻¹ the fit can be off by tens of cm⁻¹, and can hide a weak instability. A mode can be low because its atoms are heavy, so these shares needn't show which atom is held most loosely.", "A separate calculation of its harmonic spectrum, by frozen waves, found no imaginary mode at its own wavevectors.", "The remaining notes are on the crystal's structure and ground state.", "The crystal comes out as a metal with its U, which suits insulators: a U favours moments, and an order of charges or orbitals that would open a gap can be missed."]}, "run_times": {"this_property": ["Drawing of randomly displaced supercells: 2 s on 4 vCPUs (AMD EPYC).", "r²SCAN+U single point, 62 runs (spin-polarised): from 86 s (96 atoms, 18 k-points) to 15 min (120 atoms, 36 k-points) on 16 vCPUs, summing to 4.1 h.", "phono3py and FourPhonon, phonon Boltzmann transport with three-phonon scattering and randomly sampled four-phonon processes, after a fit of force constants to given forces (12 atoms, 686 three-phonon q-points): 3.4 min on 16 vCPUs (Intel Xeon).", "Together these used 66 vCPU-hours."]}}